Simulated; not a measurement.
{"fragment": "H", "formula": "H", "covered_by": "I*, 3 in the cell, or 3.2 a nm²", "face": "NiAl(110)", "about": "Part of a network of reactions for the thermal atomic layer deposition of NiAl on itself. The slab was cut from the crystal at rev-vdW-DF2's lattice (a = 2.881 Å), and is 6.2 Å thick, with its lowest 50% of atoms held and Al and Ni outermost. In rev-vdW-DF2 it had the lowest surface energy of 8 endings of 5 low-index faces that aren't polar, each in its smallest cell, at chemical potentials midway between those of the film's equilibria with its two neighbouring solids. In rev-vdW-DF2's tests of this slab with Cl, CO and an adatom, a finer k-mesh than the energies' moved an energy of adsorption by up to 0.02 eV (1.2%), a wider cell (where the site was the same) by 0.01 eV (1.1%), and more held layers by 0.04 eV (2.9%), where the percentages are of those energies' mean size.", "method": "Plane-wave PAW DFT in our DFT code. rev-vdW-DF2 made the structures and vibrations, from starts that learned potentials proposed, and r²SCAN+rVV10, optB88-vdW and RPBE are single points on those structures. optB88-vdW is close kin to rev-vdW-DF2, so their agreement shows little. RPBE has no dispersion, so it binds large fragments too weakly, to the slab and to each other. A star marks what is adsorbed. Energies are electronic, with no zero-point energy unless they say so. PET-MAD ran with D3 dispersion. The slab is Al32Ni32, with its lowest 32 atoms held, in a cell of 0.94 nm² by 22.5 Å, with a dipole correction. Its k-mesh is 2×2 shifted for structures and 3×3 for energies, which are extrapolated from a Gaussian smearing of 0.2 eV. Each energy had a search for lower electronic states. rev-vdW-DF2's also tested for a magnet, and the other methods have spin only where it found one. In a bond or a structure the slab's atoms are marked (s) and the layer's (l), and z is from the slab's highest atom under the layer alone. Atoms count as bonded within 1.22 times the sum of their covalent radii plus 0.1 Å, and hollows of different stacking aren't told apart. Wavenumbers are with the slab held still, so by the reduced mass the stretch of a bond to one of its atoms is too low, by up to about half where that atom is much the lighter. The layer is held still too, so the stretch of a heavy atom's bond to one of its light atoms can be several times too low. The layer's copies are spectators, and whatever the equation names is added to them. Every structure has that same count, which stay whole on the slab but are arranged anew, and its energy is taken against the layer alone, as its own search arranged it, which needn't be the lowest way. What is added can squeeze the spectators into the rest of a small cell, which can cost more than on a wide face at this coverage. Only a metal atom that is added, bare or in a complex, may bond to spectators, and not if one of its ligands is their like. Any other bond to one counts as another species, and so as another step. Whether such a layer would form, or last at a process's temperature, isn't tested here.", "the_layer_alone_in_rev-vdW-DF2": {"copies_by_their_bonds": {"I to 2 Al and 2 Ni": 3}}, "known_errors": ["Against 9 binding energies of H, O and small molecules on Ru, Rh and Ir, derived from measurements, the mean absolute error was 0.33 eV (29% of the mean size) in rev-vdW-DF2, 0.49 (43%) in r²SCAN+rVV10, 0.33 (29%) in optB88-vdW and 0.29 (25%) in RPBE. In rev-vdW-DF2, all of them were too strong. RPBE's error is mostly that of NH₃ and two alkanes, which it binds too weakly or not at all. In rev-vdW-DF2, 7 differences between them of over 0.2 eV (0.61 on average) were 25% off, and 100% had the right sign. So rev-vdW-DF2 missed our pass mark (0.2 eV and 25%, with differences under 50% off and 85% right in sign). Trends between faces are barely tested. No measured case had a halogen, a precursor or a large ligand, or was on Mo or a compound.", "That check is of clean faces. Among spectators only two values were checked, water's binding among O on Ru and CO's barrier to burning among O on Rh (with 0.44 of a layer, against the measured 0.5), and the mean absolute error was 0.18 eV (20% of the mean size) in rev-vdW-DF2, 0.33 (37%) in r²SCAN+rVV10, 0.18 (21%) in optB88-vdW and 0.27 (30%) in RPBE. These are too few for a pass.", "A lower arrangement may exist. A fragment that is no step's reactant has seldom had such a start.", "Of 161 random states and tops on covered faces, a search twice as long from another seed found one lower by over 0.1 eV for 29 (18%), by 1.12 eV at most, and only a higher one for 25. It found one for 1 of the 2 that had none.", "In 14 random cases with no spin in the narrower cells, VASP's r²SCAN+rVV10 gave the saddles' heights over their two ends within 0.008 eV of this program's on average (1.0% of their mean size), and 0.04 eV at worst."], "search": "The learned potential PET-MAD relaxed 56 starts, and then 32 changes to the lowest. Another learned potential relaxed the lowest again. DFT relaxed 5 of the proposed structures.", "reaction": "0.5 H2(g) → H*", "its_energy_eV": {"covered": {"rev-vdW-DF2": -0.31, "r²SCAN+rVV10": -0.45, "optB88-vdW": -0.25, "RPBE": -0.19, "range": "0.26 eV, 87% of their mean size (0.20 eV without RPBE)", "signs": "agree"}, "clean": {"rev-vdW-DF2": -0.31, "r²SCAN+rVV10": -0.45, "optB88-vdW": -0.25, "RPBE": -0.18}}, "rise_from_the_clean_face_eV": {"rev-vdW-DF2": 0.0, "r²SCAN+rVV10": 0.0, "optB88-vdW": 0.0, "RPBE": -0.01, "range": "0.01 eV, of values near zero (0.00 eV without RPBE)", "signs": "too near zero to tell"}, "in_rev-vdW-DF2": {"bonded": "H to 1 Al and 2 Ni", "bonded_on_the_clean_face": "H to 1 Al and 2 Ni", "bonds_to_the_slab_Å": {"H1–Ni(s)": [1.7, 1.7], "H1–Al(s)": [2.0]}, "bader_charge_e": -0.41, "work_function_eV": {"the_layer_alone": 4.39, "with_it": 4.35}, "wavenumbers_cm-1": "467 979 1096", "to_the_nearest_spectators_Å": ["H1–I(l) 4.78", "H1–I(l) 4.78", "H1–I(l) 5.90"], "structure_Å": "H1 0.00 0.00 0.84; Al(s) -1.46 1.03 -0.06; Ni(s) 1.04 0.91 -0.15; Ni(s) -0.51 -1.28 -0.15; I(l) -4.59 -0.29 2.13; I(l) -1.26 4.42 2.13; I(l) 3.41 4.65 2.12"}, "run_times": ["a search for a fragment's layers with the learned potential PET-MAD (74 atoms): 964 s on 16 vCPUs (AMD EPYC).", "anneals by molecular dynamics, and relaxations with a learned potential, and not DFT (67 atoms): 43 s on one shared H100.", "relaxations with a learned potential, and not DFT, 2 runs (67 to 68 atoms): 1 s each on one shared H100.", "rev-vdW-DF2 relaxation of a slab in our DFT code, 9 runs (67 to 68 atoms): 29 to 146 s each on 16 vCPUs (AMD EPYC, Intel Xeon).", "rev-vdW-DF2 single point on a slab in our DFT code, with a search for lower electronic states, 3 runs (67 to 68 atoms): 24 to 242 s each on 16 vCPUs (AMD EPYC, Intel Xeon).", "a search for a fragment's poses with the learned potential PET-MAD (65 atoms): 31 s on 16 vCPUs (AMD EPYC).", "a search for a fragment's poses among spectators with the learned potential PET-MAD (68 atoms): 178 s on 16 vCPUs (Intel Xeon).", "r²SCAN+rVV10 single point on a slab in our DFT code, with a search for lower electronic states, 2 runs (67 to 68 atoms): 126 to 278 s each on 16 vCPUs (AMD EPYC, Intel Xeon).", "optB88-vdW single point on a slab in our DFT code, with a search for lower electronic states, 2 runs (67 to 68 atoms): 28 to 41 s each on 16 vCPUs (AMD EPYC).", "RPBE single point on a slab in our DFT code, with a search for lower electronic states, 2 runs (67 to 68 atoms): 17 to 35 s each on 16 vCPUs (AMD EPYC).", "rev-vdW-DF2 force constants of an adsorbate by finite differences in our DFT code (68 atoms): 248 s on 16 vCPUs (Intel Xeon)."]}